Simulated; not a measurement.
{"formula": "LaNiP", "space_group": "P6_3/mmc", "property": "pair of antisites", "of": {"defect": "La and Ni on each other's sites", "charge": 0}, "method": {"name": "r²SCAN supercell, relaxed in a fixed cell", "program": "dft", "known_error": "It wasn't checked against measurement; in our tests larger cells changed it by up to 0.52 eV, and may change it by more where the two atoms aren't neighbours or leave their sites."}, "notes": ["Two nearby atoms of unlike elements, from among La and Ni, were exchanged in a supercell of 84 atoms that repeats every 10.6 Å, and all atoms were relaxed in the fixed cell.", "An element's sites are numbered in the order in which the structure lists them."], "values": {"energy_to_exchange_two_nearby_atoms_eV": 5.83}, "structure": {"cell": {"a": 4.014, "c": 16.477}, "sites": [["La", "2a", 0, 0, 0], ["La", "2b", 0, 0, 0.25], ["Ni", "4f", "1/3", "2/3", 0.1236], ["P", "4f", "1/3", "2/3", 0.6255]], "relaxed_in": "r²SCAN", "starting_structure": "a calculated one from the Materials Project"}, "ground_state": {"method": "r²SCAN", "program": "dft", "energy_above_hull_meV_per_atom": 11, "magnetic_order": "none"}, "notes_on_the_results": {"notes": ["The cheapest pair that stays exchanged is La2–Ni (5.08 Å), whose exchange takes 5.83 eV.", "The mean distance to the atoms that were nearest to each site goes from 3.11 to 3.15 Å with Ni on La2's site (6 Ni and 6 P, which end at 2.28 to 4.06 Å) and from 2.32 to 2.88 Å with La on Ni's site (3 P). Those atoms are each site's nearest before the swap, and needn't be so afterwards. The distances that shorten by 0.4 Å or more, to under 3.6 Å, are 1 La–Ni from 4.01 to 2.98 Å, 3 Ni–P from 3.10 to 2.33 Å, 1 La–Ni from 4.01 to 3.30 Å, 1 Ni–Ni from 3.12 to 2.59 Å, 2 La–Ni from 4.01 to 3.48 Å, 1 Ni–Ni from 3.12 to 2.71 Å and 4 more, which may include new bonds. In all, 1 Ni, 1 La and 1 P move by 0.9 to 1.3 Å.", "A learned potential (PET-OMat) gave DFT its first guesses. It also pushed the atoms around this pair to look for other minima, and the lowest that it reached in that way led DFT to the form that counts. Also relaxed: La2–Ni (5.08 Å) from its first guess, 0.20 eV higher; La1–Ni (5.06 Å) from its first guess, 0.22 eV higher; La1–Ni (5.06 Å) from a pushed guess, 0.28 eV higher. That comparison is only on the relaxation's coarser k-points. La2–Ni (3.12 Å) and La1–Ni (3.09 Å) don't count, since on relaxing one of the two atoms goes back to its own site. But the exchange of La2–Ni (3.12 Å) then leaves another defect, with an atom of Ni 2.8 Å from the nearest Ni site. That takes only about 1.6 eV, on the relaxation's k-points and with no further check, so the crystal may disorder more easily than its swap suggests.", "The remaining notes are on the crystal's structure and ground state.", "The crystal lies 11 meV per atom above another structure of this formula, in space group P6_3/mmc too but with its atoms arranged differently."]}, "run_times": {"this_property": ["The learned potential PET-OMat, relaxations of a supercell with an antisite pair, 2 runs (84 atoms, 2 defect positions): 27 to 85 s each on 16 vCPUs (AMD EPYC).", "r²SCAN relaxation in a fixed cell, 7 runs (84 atoms, 18 k-points): from 2.4 min (6 steps) to 10 min (12 steps) on 16 vCPUs, summing to 41 min.", "r²SCAN single point, 14 runs: from 22 s (12 atoms, 1,008 k-points) to 32 min (84 atoms, 144 k-points) on 16 vCPUs, summing to 2.7 h.", "r²SCAN single point (12 atoms, 126 k-points): 19 s on 4 vCPUs (Intel Xeon).", "Together these used 55 vCPU-hours.", "Its runs, timed or not, include those on the perfect crystal."]}}